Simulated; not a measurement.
{"formula": "KP7", "space_group": "Pbcm", "property": "relaxed structure and formation energy", "method": {"name": "r²SCAN+rVV10", "program": "dft"}, "notes": ["A learned potential took the relaxation's first steps, and DFT finished it. No distortion of lower symmetry was looked for, except any that an order of spins or orbitals brings, so the crystal may be unstable against one.", "The hull is built from a list of measured and predicted phases of these elements, in the same method. Most of those were relaxed by a learned potential and then loosely by DFT, which in a few left the potential's cell as it was.", "A label such as P1 counts that element's sites, in the structure's order.", "The formation energy is relative to bcc K and black P (measured enthalpies usually start from red P or else from white P, which lies higher).", "The gap in r²SCAN+rVV10 is typically 20 to 30% too narrow, by our tests."], "structure": {"cell": {"a": 8.653, "b": 9.086, "c": 9.662}, "sites": [["K", "4c", 0.2004, 0.25, 0], ["P", "4d", 0.0748, 0.6925, 0.25], ["P", "4d", 0.2425, 0.5195, 0.25], ["P", "4d", 0.4494, 0.6516, 0.25], ["P", "8e", 0.1688, 0.6127, 0.6344], ["P", "8e", 0.4099, 0.6779, 0.5915]], "relaxed_in": "r²SCAN+rVV10", "before_relaxation": {"source": "a guess, made by putting other elements into another crystal's structure, and relaxing or resizing it with learned potentials", "space_group": "Pbcm", "cell": {"a": 9.012, "b": 9.257, "c": 9.709}, "sites": [["K", "4c", 0.2122, 0.25, 0], ["P", "4d", 0.0737, 0.6714, 0.25], ["P", "4d", 0.2493, 0.5149, 0.25], ["P", "4d", 0.4359, 0.6598, 0.25], ["P", "8e", 0.149, 0.6316, 0.6359], ["P", "8e", 0.385, 0.6775, 0.59]]}}, "values": {"formation_energy_eV_per_atom": -0.22, "energy_above_hull_meV_per_atom": 13, "cohesive_energy_eV_per_atom": 3.44, "band_gap_eV": 1.35, "gap_is_direct": true, "least_direct_gap_eV": 1.35, "density_g_per_cm3": 2.24, "volume_Å3_per_atom": 23.74, "magnetic_order": "none", "dimensions_of_bonding": 3, "is_polar": false, "nearest_neighbours_Å": {"P–P": 2.14, "K–P": 3.43}, "neighbours": {"K": "12 P at 3.43 to 3.98 Å [2 more P at 4.38 Å]", "P1": "3 P (1 at 2.14 and 2 at 2.25 Å) and 2 K at 3.43 Å", "P2": "2 P at 2.14 and 2.15 Å (99° apart) and 2 K at 3.46 Å", "P3": "3 P (1 at 2.15 and 2 at 2.20 Å) and 2 K at 3.98 Å", "P4": "3 P (1 at 2.21, 1 at 2.23 and 1 at 2.25 Å) and 2 K at 3.55 and 3.67 Å", "P5": "3 P (2 at 2.20 and 1 at 2.21 Å) and 1 K at 3.55 Å"}, "lowest_mixture_of_other_formulas": [{"formula": "KP5", "space_group": "Pmc2_1", "share_of_atoms": 0.6, "formation_energy_eV_per_atom": -0.302, "structure_is_by_analogy": true}, {"formula": "KP15", "space_group": "P-1", "share_of_atoms": 0.4, "formation_energy_eV_per_atom": -0.128, "structure_is_from": "the Materials Project"}], "energy_above_that_mixture_meV_per_atom": 13}, "notes_on_the_results": {"notes": ["Another structure of this formula, one built by analogy in space group P1, is large and not calculated here, and lies about 9 meV per atom below the crystal by learned potentials' estimate. The estimate rests on a structure that a learned potential relaxed, and DFT didn't.", "The relaxed crystal is itself among the listed phases, one built by analogy with a form of CsP₇.", "No moments survive from a start with parallel spins.", "The band gap is direct, at Γ."], "on_the_method": {"known_error": "On compounds with a large volume per atom in our tests, it missed measured formation enthalpies by 0.06 eV per atom and volumes by 1.7% on average. Its competing phases and elements may have used any of our builds. Put on one zero, their energies agreed within 0.13 meV per atom in nine of ten, but about one magnetic run in fifty ended in another state."}}, "run_times": {"relaxation_and_ground_state": ["The learned potential PET-MAD, first guess at the structure, which DFT may not use (32 atoms): 16 s on 4 vCPUs (Intel Xeon).", "r²SCAN+rVV10 single point, 2 runs (32 atoms): 15 s (54 k-points) and 16 s (3×3×3 k-mesh, spin-polarised) on 16 vCPUs (Intel Xeon).", "r²SCAN+rVV10 relaxation (32 atoms, 3×3×3 k-mesh, 11 steps): 35 s on 16 vCPUs (Intel Xeon).", "r²SCAN+rVV10 single point with band energies, 2 runs (32 atoms, 3×3×3 k-mesh): 8 s (bands at 4 k-points) and 33 s (bands at 42 k-points) on 16 vCPUs (Intel Xeon).", "Together these used 30 vCPU-minutes."]}}